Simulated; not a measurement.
{"formula": "Zr6MnRu5", "space_group": "Immm", "property": "Mössbauer parameters", "of": {"nucleus": "99Ru"}, "method": {"name": "r²SCAN", "program": "dft", "known_error": "In our tests its isomer shifts missed 11 measured ones by 0.06 mm/s on average, of a range of 1.9."}, "notes": ["The parameters are for atoms at rest. Velocities are for the γ ray of 89.4 keV. The coupling is eQVzz, for the excited level's tabulated quadrupole moment Q of +231 mb (Stone, IAEA, INDC(NDS)-0833, 2021). A site's number counts its element's sites in the structure's order.", "The isomer shift is against Ru metal, from the density at the nucleus by a straight line that is fitted to the measured shifts of 11 sites. Four of those are complex ions, which we calculated in salts of our own choice. We haven't compared this nucleus's calculated couplings with measured ones."], "structure": {"cell": {"a": 4.592, "b": 6.496, "c": 13.771}, "sites": [["Zr", "4g", 0, 0.2461, 0], ["Zr", "8l", 0, 0.252, 0.3352], ["Mn", "2b", 0, 0.5, 0.5], ["Ru", "2c", 0.5, 0.5, 0], ["Ru", "4i", 0, 0, 0.1667], ["Ru", "4j", 0.5, 0, 0.3331]], "relaxed_in": "r²SCAN", "starting_structure": "a calculated one from the Alexandria database"}, "values": {"sites": {"Ru1": {"isomer_shift_mm_per_s": 0.0, "quadrupole_coupling_mm_per_s": -0.19, "Vzz_1e21_V_per_m2": -2.42, "asymmetry": 0.4, "Vzz_axis": "along b"}, "Ru2": {"isomer_shift_mm_per_s": 0.01, "quadrupole_coupling_mm_per_s": 0.09, "Vzz_1e21_V_per_m2": 1.12, "asymmetry": 0.39, "Vzz_axis": "along b"}, "Ru3": {"isomer_shift_mm_per_s": -0.05, "quadrupole_coupling_mm_per_s": 0.04, "Vzz_1e21_V_per_m2": 0.48, "asymmetry": 0.63, "Vzz_axis": "along b"}}, "mean_isomer_shift_mm_per_s": -0.02}, "ground_state": {"method": "r²SCAN", "program": "dft", "energy_above_hull_meV_per_atom": 31, "magnetic_order": "none"}, "notes_on_the_results": {"notes": ["At Ru2, a coarser mesh of k-points changes the quadrupole coupling by 0.01 mm/s.", "At Ru3, a coarser mesh of k-points changes the quadrupole coupling by 0.01 mm/s.", "By Löwdin's projections, Ru1's d orbitals hold 7.43 electrons, and dxy + dx²−y² − (dxz + dyz)/2 − dz² is +0.02, with z along the axis of Vzz; Ru2's d orbitals hold 7.42 electrons, and dxy + dx²−y² − (dxz + dyz)/2 − dz² is −0.01, with z along the axis of Vzz; Ru3's d orbitals hold 7.44 electrons, and dxy + dx²−y² − (dxz + dyz)/2 − dz² is +0.01, with z along the axis of Vzz. These counts move charge from anions to cations, so they compare only between sites with like neighbours, and to about 0.03 electron. A positive imbalance makes Vzz more positive, but uneven p orbitals, which aren't counted, often outweigh it."]}, "run_times": {"this_property": ["r²SCAN single point with electric field gradients, 2 runs (12 atoms): 15 s (480 k-points) and 23 s (960 k-points) on 16 vCPUs (AMD EPYC).", "r²SCAN single point (12 atoms, 480 k-points): 20 s on 16 vCPUs (AMD EPYC).", "Together these used 15 vCPU-minutes."]}}